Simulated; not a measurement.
{"formula": "Nb2FeB2", "space_group": "Cmmm", "property": "relaxed structure and formation energy", "method": {"name": "r²SCAN", "program": "dft", "known_error": "On magnetic metals in our tests, it missed measured formation enthalpies by 0.08 eV per atom and volumes by 2% on average. Its competing phases and elements may have used any of our builds. Put on one zero, their energies agreed within 0.13 meV per atom in nine of ten, but about one magnetic run in fifty ended in another state."}, "notes": ["A learned potential took the relaxation's first steps, and DFT finished it. No distortion of lower symmetry was looked for, except any that an order of spins or orbitals brings, so the crystal may be unstable against one.", "The hull is built from a list of measured and predicted phases of these elements, in the same method. Most of those were relaxed by a learned potential and then loosely by DFT, which in a few left the potential's cell as it was.", "In our tests the cohesive energies of 22 transition metals missed by 0.4 eV per atom on average, and a compound carries its elements' errors in proportion.", "The states at the Fermi level are averaged over about 0.1 eV.", "The formation energy is relative to bcc Nb, ferromagnetic bcc Fe and α-rhombohedral B.", "r²SCAN puts the magnetic metals Cr, Fe and Co too low in energy beside many of their compounds, so one that has been made can seem unstable, most of all where that element is among its competing phases. In our tests, the formation energies of CoSb, Co₂P, Zr₂Co, HfCo₂, FeGe, FeSi and Cr₃Si lay about 0.1 to 0.2 eV per atom above measured ones, but those of Pt's alloys with Cr or Fe (CrPt₃, FePt, FePt₃ and Fe₃Pt) lay about as far below.", "r²SCAN can give a metal moments that are too large, or that the real one lacks, and can choose the wrong order."], "structure": {"cell": {"a": 3.093, "b": 11.428, "c": 3.262}, "sites": [["Nb", "4i", 0, 0.1356, 0], ["Fe", "2c", 0.5, 0, 0.5], ["B", "4j", 0, 0.2915, 0.5]], "relaxed_in": "r²SCAN", "before_relaxation": {"source": "a calculated one from the Open Quantum Materials Database", "space_group": "Cmmm", "cell": {"a": 3.105, "b": 11.35, "c": 3.278}, "sites": [["Nb", "4i", 0, 0.135, 0], ["Fe", "2c", 0.5, 0, 0.5], ["B", "4j", 0, 0.2924, 0.5]]}}, "values": {"formation_energy_eV_per_atom": -0.626, "energy_above_hull_meV_per_atom": 54, "cohesive_energy_eV_per_atom": 6.61, "band_gap_eV": 0.0, "states_at_fermi_level_per_eV_per_atom": 0.32, "unenhanced_sommerfeld_coefficient_mJ_per_K2_per_mol_of_atoms": 0.76, "density_g_per_cm3": 7.58, "volume_Å3_per_atom": 11.53, "magnetic_order": "ferromagnetic", "kind_of_order_is_decided_in_this_method": true, "net_moment_μB_per_formula_unit": 2.12, "dimensions_of_bonding": 3, "is_polar": false, "nearest_neighbours_Å": {"B–B": 1.81, "Fe–B": 2.38, "Nb–B": 2.4}, "neighbours": {"Nb": "6 B (4 at 2.40 and 2 at 2.41 Å), 4 Fe at 2.73 Å and 7 Nb at 3.04 to 3.26 Å", "Fe": "2 B at 2.38 Å (180° apart), 8 Nb at 2.73 Å and 2 Fe at 3.09 Å", "B": "2 B at 1.81 Å (117° apart), 1 Fe at 2.38 Å and 6 Nb (4 at 2.40 and 2 at 2.41 Å)"}, "lowest_mixture_of_other_formulas": [{"formula": "NbB", "space_group": "Cmcm", "share_of_atoms": 0.8, "formation_energy_eV_per_atom": -0.851, "structure_is_from": "the Materials Project"}, {"formula": "Fe", "share_of_atoms": 0.2}], "energy_above_that_mixture_meV_per_atom": 54}, "notes_on_the_results": {"notes": ["Another structure of this formula, one from the Materials Project in space group P4/mbm, lies 36 meV per atom below the crystal. That structure has a formation energy of −0.662 eV per atom and 11.4 Å³ per atom, and is listed with 10 atoms in its primitive cell. On its own mesh of k-points, that structure's gap is zero in r²SCAN. The Materials Project or the COD lists a sample in that space group."]}, "run_times": {"relaxation_and_ground_state": ["The learned potential PET-OMat, first guess at the structure, which DFT may not use (5 atoms): 6 s on 4 vCPUs (AMD EPYC).", "r²SCAN single point, 9 runs: from 5 s (5 atoms, 200 k-points, spin-polarised) to 40 s (5 atoms, 1,920 k-points, spin-polarised) on 4 vCPUs (Intel Xeon), summing to 2.3 min.", "r²SCAN single point, 7 runs (spin-polarised): from 7 s (10 atoms, 288 k-points, light settings) to 30 s (20 atoms, 480 k-points) on 16 vCPUs (Intel Xeon), summing to 2.1 min.", "r²SCAN relaxation, 5 runs (spin-polarised): from 12 s (10 atoms, 336 k-points, 5 steps) to 44 s (5 atoms, 672 k-points, 6 steps) on 16 vCPUs (Intel Xeon), summing to 2.2 min.", "r²SCAN single point with band energies (5 atoms, 1,920 k-points, bands at 594 k-points, spin-polarised): 18 s on 16 vCPUs (Intel Xeon).", "Together these used 83 vCPU-minutes."]}}